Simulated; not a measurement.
{"material": "amorphous Ca₀.₉Si₀.₁O₁.₁ on GaN", "family": "amorphous insulators on GaN and silicon carbide", "design": {"channel": "GaN", "host": "Ca", "guest": "Si", "share": 0.1, "nitrogen": 0}, "what": "one periodic stack of amorphous Ca₀.₉Si₀.₁O₁.₁ and GaN(0001), with two interfaces", "formula": "Ca50Ga120H18N120O71Si6", "method": "Quenched from the melt with the learned potential PET-MAD, and partly relaxed in r²SCAN with the channel's inner planes held. The barriers use this stack's line-up, HSE06 edges for the channel, and dielectric-dependent PBE0 edges for the vibrating glass. The channel is two mirrored halves, whose backs are capped with hydrogen and face each other across a gap.", "check_against_measurements": {"summary": "Barriers for holes were compared with 18 photoemission values from three groups, mostly of simple oxides on GaN. A change of insulator within one group's values was 0.63 eV off, against 1.03 eV for predicting no change, but among the metal oxides alone it was hardly better than predicting no change. Barriers for electrons failed the same check (1.6 eV off, no better than no change), and oxynitrides, the interface's own dipole and the other properties are unchecked.", "properties": {"barrier for holes": {"bar": "missed, with an error in a change of 0.63 eV, where 0.5 was allowed and predicting no change gives 1.03", "least_change_taken_as_resolved": "0.65 eV"}}, "failed": {"barrier for electrons": "an error in a change of 1.63 eV, against a bar of 0.50 and 1.60 for predicting no change"}}, "known_limit": "Against 12 measured cases on GaN and SiC, ten of this method's conduction edges were within about 0.8 eV, as often high as low. MgO's was about 3 eV too low, and that of an oxide of Al and Ti 1.5 eV too high. So a change in the barrier for electrons between insulators was no better than predicting none.", "caveats": ["By our own rule, a cell is partly crystallised if its cations' strongest Bragg peak is over half a perfect crystal's. Glassy ones have 0.15 to 0.4 of it, and some lie between.", "The hybrid's gaps of these glasses can miss those of real films by about 2 eV either way. Silica's is 9.9 eV against a measured 8.9 (Afanas'ev and Stesmans, 2000), and MgO's barriers on GaN are 2.3 eV for holes and 0.1 for electrons, against a measured 1.2 and 2.8 (Supardan and colleagues, 2019)."], "quench_ps": 13.8, "partly_crystallised": false, "strongest_bragg_peak_of_the_cations": 0.199, "barriers_ev": {"electrons": 1.211, "holes": 0.906}, "r2scan_gap_at_one_k_point_ev": 1.775, "largest_force_left_ev_angstrom": 0.036, "structure_from_learned_potential": {"lattice_angstrom": [[9.567, 5.524, 0.0], [-9.567, 5.524, 0.0], [0.0, 0.0, 54.555]], "sites_fractional": [["Ga", 0.0022, 0.4996, 0.5059], ["Ga", 0.1669, 0.8332, 0.5156], ["Ga", 0.9994, 0.9968, 0.5163], ["Ga", 0.1672, 0.3289, 0.5138], ["Ga", 0.3294, 0.6625, 0.5122], ["Ga", 0.3317, 0.1641, 0.5171], ["Ga", 0.5001, 0.4975, 0.5061], ["Ga", 0.667, 0.8277, 0.5155], ["Ga", 0.4986, 0.9949, 0.5153], ["Ga", 0.6646, 0.3255, 0.516], ["Ga", 0.8366, 0.6607, 0.5168], ["Ga", 0.8307, 0.164, 0.5168], ["N", 0.1671, 0.668, 0.5008], ["N", 0.3339, 0.0004, 0.5031], ["N", 0.1657, 0.1631, 0.503], ["N", 0.3317, 0.496, 0.5012], ["N", 0.4993, 0.8272, 0.5026], ["N", 0.4995, 0.3291, 0.5028], ["N", 0.671, 0.6627, 0.5024], ["N", 0.8325, 0.9982, 0.5037], ["N", 0.6655, 0.1623, 0.5028], ["N", 0.8311, 0.4938, 0.5022], ["N", 0.9967, 0.8293, 0.5033], ["N", 0.0008, 0.3301, 0.5025], ["Ga", 0.1685, 0.6698, 0.4653], ["Ga", 0.3338, 0.0003, 0.4675], ["Ga", 0.1666, 0.1648, 0.4673], ["Ga", 0.3313, 0.4994, 0.4653], ["Ga", 0.5012, 0.834, 0.467], ["Ga", 0.4995, 0.3292, 0.4663], ["Ga", 0.6701, 0.6694, 0.4662], ["Ga", 0.8339, 0.0002, 0.4677], ["Ga", 0.6667, 0.1656, 0.4674], ["Ga", 0.8301, 0.4995, 0.4662], ["Ga", 0.9998, 0.8333, 0.4676], ["Ga", 0.9992, 0.3297, 0.466], ["N", 0.0, 0.5, 0.455], ["N", 0.1667, 0.8333, 0.455], ["N", 0.0, 0.0, 0.455], ["N", 0.1667, 0.3333, 0.455], ["N", 0.3333, 0.6667, 0.455], ["N", 0.3333, 0.1667, 0.455], ["N", 0.5, 0.5, 0.455], ["N", 0.6667, 0.8333, 0.455], ["N", 0.5, 0.0, 0.455], ["N", 0.6667, 0.3333, 0.455], ["N", 0.8333, 0.6667, 0.455], ["N", 0.8333, 0.1667, 0.455], ["Ga", 0.0, 0.5, 0.4191], ["Ga", 0.1667, 0.8333, 0.4191], ["Ga", 0.0, 0.0, 0.4191], ["Ga", 0.1667, 0.3333, 0.4191], ["Ga", 0.3333, 0.6667, 0.4191], ["Ga", 0.3333, 0.1667, 0.4191], ["Ga", 0.5, 0.5, 0.4191], ["Ga", 0.6667, 0.8333, 0.4191], ["Ga", 0.5, 0.0, 0.4191], ["Ga", 0.6667, 0.3333, 0.4191], ["Ga", 0.8333, 0.6667, 0.4191], ["Ga", 0.8333, 0.1667, 0.4191], ["N", 0.1667, 0.6667, 0.4074], ["N", 0.3333, 1.0, 0.4074], ["N", 0.1667, 0.1667, 0.4074], ["N", 0.3333, 0.5, 0.4074], ["N", 0.5, 0.8333, 0.4074], ["N", 0.5, 0.3333, 0.4074], ["N", 0.6667, 0.6667, 0.4074], ["N", 0.8333, 1.0, 0.4074], ["N", 0.6667, 0.1667, 0.4074], ["N", 0.8333, 0.5, 0.4074], ["N", 0.0, 0.8333, 0.4074], ["N", 1.0, 0.3333, 0.4074], ["Ga", 0.1667, 0.6667, 0.3715], ["Ga", 0.3333, 1.0, 0.3715], ["Ga", 0.1667, 0.1667, 0.3715], ["Ga", 0.3333, 0.5, 0.3715], ["Ga", 0.5, 0.8333, 0.3715], ["Ga", 0.5, 0.3333, 0.3715], ["Ga", 0.6667, 0.6667, 0.3715], ["Ga", 0.8333, 1.0, 0.3715], ["Ga", 0.6667, 0.1667, 0.3715], ["Ga", 0.8333, 0.5, 0.3715], ["Ga", 0.0, 0.8333, 0.3715], ["Ga", 1.0, 0.3333, 0.3715], ["N", 0.0, 0.5, 0.3597], ["N", 0.1667, 0.8333, 0.3597], ["N", 0.0, 0.0, 0.3597], ["N", 0.1667, 0.3333, 0.3597], ["N", 0.3333, 0.6667, 0.3597], ["N", 0.3333, 0.1667, 0.3597], ["N", 0.5, 0.5, 0.3597], ["N", 0.6667, 0.8333, 0.3597], ["N", 0.5, 0.0, 0.3597], ["N", 0.6667, 0.3333, 0.3597], ["N", 0.8333, 0.6667, 0.3597], ["N", 0.8333, 0.1667, 0.3597], ["Ga", 0.0, 0.5, 0.3239], ["Ga", 0.1667, 0.8333, 0.3239], ["Ga", 0.0, 0.0, 0.3239], ["Ga", 0.1667, 0.3333, 0.3239], ["Ga", 0.3333, 0.6667, 0.3239], ["Ga", 0.3333, 0.1667, 0.3239], ["Ga", 0.5, 0.5, 0.3239], ["Ga", 0.6667, 0.8333, 0.3239], ["Ga", 0.5, 0.0, 0.3239], ["Ga", 0.6667, 0.3333, 0.3239], ["Ga", 0.8333, 0.6667, 0.3239], ["Ga", 0.8333, 0.1667, 0.3239], ["N", 0.1667, 0.6667, 0.3121], ["N", 0.3333, 1.0, 0.3121], ["N", 0.1667, 0.1667, 0.3121], ["N", 0.3333, 0.5, 0.3121], ["N", 0.5, 0.8333, 0.3121], ["N", 0.5, 0.3333, 0.3121], ["N", 0.6667, 0.6667, 0.3121], ["N", 0.8333, 1.0, 0.3121], ["N", 0.6667, 0.1667, 0.3121], ["N", 0.8333, 0.5, 0.3121], ["N", 0.0, 0.8333, 0.3121], ["N", 1.0, 0.3333, 0.3121], ["H", 0.3333, 1.0, 0.2934], ["H", 0.1667, 0.1667, 0.2934], ["H", 0.3333, 0.5, 0.2934], ["H", 0.5, 0.8333, 0.2934], ["H", 0.6667, 0.6667, 0.2934], ["H", 0.6667, 0.1667, 0.2934], ["H", 0.8333, 0.5, 0.2934], ["H", 0.0, 0.8333, 0.2934], ["H", 1.0, 0.3333, 0.2934], ["Ga", 0.0045, 0.4991, 0.9981], ["Ga", 0.1713, 0.8321, 0.0017], ["Ga", 0.9991, 0.0048, 0.0022], ["Ga", 0.1695, 0.3343, 0.9976], ["Ga", 0.3342, 0.6677, 0.002], ["Ga", 0.3305, 0.1641, 0.9977], ["Ga", 0.4996, 0.5047, 0.9977], ["Ga", 0.668, 0.8355, 0.0003], ["Ga", 0.5002, 0.0006, 0.0012], ["Ga", 0.6647, 0.3336, 0.9988], ["Ga", 0.8399, 0.6722, 0.9975], ["Ga", 0.8342, 0.1696, 0.0016], ["N", 0.1658, 0.6647, 0.0127], ["N", 0.3349, 0.0025, 0.0123], ["N", 0.1685, 0.1689, 0.0115], ["N", 0.3347, 0.5011, 0.0115], ["N", 0.5034, 0.8352, 0.0125], ["N", 0.4971, 0.335, 0.0101], ["N", 0.67, 0.6685, 0.0104], ["N", 0.8315, 0.0009, 0.013], ["N", 0.6661, 0.1683, 0.0117], ["N", 0.8348, 0.5018, 0.0102], ["N", 0.0044, 0.8373, 0.0112], ["N", 0.0027, 0.3331, 0.0116], ["Ga", 0.1658, 0.6656, 0.0479], ["Ga", 0.3336, 0.0012, 0.0477], ["Ga", 0.168, 0.1681, 0.0472], ["Ga", 0.3336, 0.4992, 0.0472], ["Ga", 0.5009, 0.8337, 0.048], ["Ga", 0.4993, 0.3336, 0.0464], ["Ga", 0.6671, 0.6662, 0.0467], ["Ga", 0.8328, 1.0, 0.0483], ["Ga", 0.6666, 0.1674, 0.0476], ["Ga", 0.8339, 0.5004, 0.0464], ["Ga", 0.0, 0.8331, 0.0474], ["Ga", 0.0015, 0.3341, 0.0472], ["N", 0.0, 0.5, 0.0593], ["N", 0.1667, 0.8333, 0.0593], ["N", 0.0, 0.0, 0.0593], ["N", 0.1667, 0.3333, 0.0593], ["N", 0.3333, 0.6667, 0.0593], ["N", 0.3333, 0.1667, 0.0593], ["N", 0.5, 0.5, 0.0593], ["N", 0.6667, 0.8333, 0.0593], ["N", 0.5, 0.0, 0.0593], ["N", 0.6667, 0.3333, 0.0593], ["N", 0.8333, 0.6667, 0.0593], ["N", 0.8333, 0.1667, 0.0593], ["Ga", 0.0, 0.5, 0.0952], ["Ga", 0.1667, 0.8333, 0.0952], ["Ga", 0.0, 0.0, 0.0952], ["Ga", 0.1667, 0.3333, 0.0952], ["Ga", 0.3333, 0.6667, 0.0952], ["Ga", 0.3333, 0.1667, 0.0952], ["Ga", 0.5, 0.5, 0.0952], ["Ga", 0.6667, 0.8333, 0.0952], ["Ga", 0.5, 0.0, 0.0952], ["Ga", 0.6667, 0.3333, 0.0952], ["Ga", 0.8333, 0.6667, 0.0952], ["Ga", 0.8333, 0.1667, 0.0952], ["N", 0.1667, 0.6667, 0.1069], ["N", 0.3333, 1.0, 0.1069], ["N", 0.1667, 0.1667, 0.1069], ["N", 0.3333, 0.5, 0.1069], ["N", 0.5, 0.8333, 0.1069], ["N", 0.5, 0.3333, 0.1069], ["N", 0.6667, 0.6667, 0.1069], ["N", 0.8333, 1.0, 0.1069], ["N", 0.6667, 0.1667, 0.1069], ["N", 0.8333, 0.5, 0.1069], ["N", 0.0, 0.8333, 0.1069], ["N", 1.0, 0.3333, 0.1069], ["Ga", 0.1667, 0.6667, 0.1428], ["Ga", 0.3333, 1.0, 0.1428], ["Ga", 0.1667, 0.1667, 0.1428], ["Ga", 0.3333, 0.5, 0.1428], ["Ga", 0.5, 0.8333, 0.1428], ["Ga", 0.5, 0.3333, 0.1428], ["Ga", 0.6667, 0.6667, 0.1428], ["Ga", 0.8333, 1.0, 0.1428], ["Ga", 0.6667, 0.1667, 0.1428], ["Ga", 0.8333, 0.5, 0.1428], ["Ga", 0.0, 0.8333, 0.1428], ["Ga", 1.0, 0.3333, 0.1428], ["N", 0.0, 0.5, 0.1546], ["N", 0.1667, 0.8333, 0.1546], ["N", 0.0, 0.0, 0.1546], ["N", 0.1667, 0.3333, 0.1546], ["N", 0.3333, 0.6667, 0.1546], ["N", 0.3333, 0.1667, 0.1546], ["N", 0.5, 0.5, 0.1546], ["N", 0.6667, 0.8333, 0.1546], ["N", 0.5, 0.0, 0.1546], ["N", 0.6667, 0.3333, 0.1546], ["N", 0.8333, 0.6667, 0.1546], ["N", 0.8333, 0.1667, 0.1546], ["Ga", 0.0, 0.5, 0.1904], ["Ga", 0.1667, 0.8333, 0.1904], ["Ga", 0.0, 0.0, 0.1904], ["Ga", 0.1667, 0.3333, 0.1904], ["Ga", 0.3333, 0.6667, 0.1904], ["Ga", 0.3333, 0.1667, 0.1904], ["Ga", 0.5, 0.5, 0.1904], ["Ga", 0.6667, 0.8333, 0.1904], ["Ga", 0.5, 0.0, 0.1904], ["Ga", 0.6667, 0.3333, 0.1904], ["Ga", 0.8333, 0.6667, 0.1904], ["Ga", 0.8333, 0.1667, 0.1904], ["N", 0.1667, 0.6667, 0.2022], ["N", 0.3333, 1.0, 0.2022], ["N", 0.1667, 0.1667, 0.2022], ["N", 0.3333, 0.5, 0.2022], ["N", 0.5, 0.8333, 0.2022], ["N", 0.5, 0.3333, 0.2022], ["N", 0.6667, 0.6667, 0.2022], ["N", 0.8333, 1.0, 0.2022], ["N", 0.6667, 0.1667, 0.2022], ["N", 0.8333, 0.5, 0.2022], ["N", 0.0, 0.8333, 0.2022], ["N", 1.0, 0.3333, 0.2022], ["H", 0.3333, 1.0, 0.2209], ["H", 0.1667, 0.1667, 0.2209], ["H", 0.3333, 0.5, 0.2209], ["H", 0.5, 0.8333, 0.2209], ["H", 0.6667, 0.6667, 0.2209], ["H", 0.6667, 0.1667, 0.2209], ["H", 0.8333, 0.5, 0.2209], ["H", 0.0, 0.8333, 0.2209], ["H", 1.0, 0.3333, 0.2209], ["Ca", 0.7891, 0.7886, 0.7254], ["O", 0.5933, 0.2558, 0.7082], ["Ca", 0.1296, 0.457, 0.775], ["O", 0.3471, 0.7531, 0.858], ["Si", 0.9181, 0.5427, 0.6644], ["O", 0.1716, 0.9187, 0.5993], ["Ca", 0.6463, 0.3411, 0.622], ["Ca", 0.5729, 0.851, 0.8413], ["O", 0.6626, 0.7984, 0.5482], ["O", 0.8232, 0.1431, 0.9673], ["O", 0.1843, 0.3435, 0.9647], ["O", 0.6642, 0.9811, 0.675], ["Si", 0.957, 0.9802, 0.6232], ["O", 0.3117, 0.1416, 0.9642], ["O", 0.489, 0.7838, 0.8005], ["Ca", 0.44, 0.8997, 0.8924], ["Ca", 0.4795, 0.7854, 0.5665], ["O", 0.2789, 0.0623, 0.6826], ["Ca", 0.6617, 0.7454, 0.6118], ["O", 0.9553, 0.7245, 0.7244], ["O", 0.6972, 0.8644, 0.9657], ["Ca", 0.0051, 0.3643, 0.6155], ["O", 0.3311, 0.8451, 0.6456], ["O", 0.5499, 0.141, 0.8974], ["O", 0.8625, 0.6944, 0.964], ["O", 0.2357, 0.5203, 0.6938], ["O", 0.6276, 0.9174, 0.5955], ["Ca", 0.1663, 0.1741, 0.5724], ["Ca", 0.1597, 0.2282, 0.6505], ["Ca", 0.8417, 0.4958, 0.9469], ["O", 0.6254, 0.5215, 0.6033], ["Ca", 0.6396, 0.1437, 0.9418], ["O", 0.8302, 0.3065, 0.8641], ["O", 0.8316, 0.6238, 0.5495], ["Ca", 0.8198, 0.2847, 0.751], ["Ca", 0.6748, 0.6656, 0.6691], ["O", 0.4973, 0.9747, 0.5482], ["O", 0.0042, 0.0013, 0.5499], ["Ca", 0.4691, 0.2711, 0.6765], ["O", 0.6149, 0.597, 0.7073], ["O", 0.8248, 0.3107, 0.9213], ["O", 0.0356, 0.7038, 0.6719], ["Ca", 0.3111, 0.5296, 0.9429], ["Ca", 0.7535, 0.4927, 0.7125], ["O", 0.886, 0.8699, 0.601], ["O", 0.8415, 0.1852, 0.5498], ["O", 0.0254, 0.4749, 0.7389], ["O", 0.347, 0.5593, 0.7577], ["O", 0.3787, 0.2821, 0.6397], ["O", 0.1086, 0.4756, 0.5796], ["O", 0.8396, 0.8877, 0.687], ["O", 0.1654, 0.8209, 0.5479], ["O", 0.9231, 0.4441, 0.6865], ["Ca", 0.5384, 0.6546, 0.7771], ["O", 0.5611, 0.1588, 0.6554], ["O", 0.164, 0.6819, 0.7811], ["O", 0.3457, 0.6995, 0.9685], ["O", 0.1998, 0.8312, 0.9675], ["Ca", 0.6216, 0.137, 0.8566], ["O", 0.0612, 0.966, 0.6427], ["O", 0.8143, 0.9433, 0.6409], ["Ca", 0.8944, 0.4327, 0.5637], ["Ca", 0.6215, 0.9746, 0.7251], ["Ca", 0.7143, 0.3676, 0.8949], ["Ca", 0.0105, 0.3243, 0.9411], ["Ca", 0.3257, 0.0637, 0.6311], ["O", 0.8043, 0.3258, 0.5976], ["O", 0.9747, 0.0122, 0.9678], ["Ca", 0.818, 0.9899, 0.5698], ["Ca", 0.913, 0.2835, 0.8259], ["Ca", 0.4828, 0.3351, 0.9458], ["O", 0.4919, 0.113, 0.603], ["O", 0.8205, 0.1665, 0.7185], ["O", 0.3422, 0.8254, 0.9279], ["O", 0.378, 0.8132, 0.7173], ["O", 0.9657, 0.5226, 0.6374], ["O", 0.8489, 0.0302, 0.9276], ["O", 0.2037, 0.4269, 0.6349], ["O", 0.0299, 0.1383, 0.6118], ["O", 0.6665, 0.3307, 0.549], ["O", 0.9471, 0.1582, 0.6716], ["Ca", 0.6902, 0.0206, 0.7864], ["O", 0.289, 0.6244, 0.5448], ["Ca", 0.2605, 0.6863, 0.819], ["Ca", 0.736, 0.2169, 0.6833], ["O", 0.6512, 0.3167, 0.9652], ["Ca", 0.9962, 0.8129, 0.5705], ["Ca", 0.4174, 0.6141, 0.7188], ["O", 0.6677, 0.4963, 0.921], ["Ca", 0.408, 0.9596, 0.6819], ["O", 0.6908, 0.0683, 0.8246], ["Ca", 0.0591, 0.9038, 0.685], ["Ca", 0.4078, 0.4643, 0.6188], ["Ca", 0.0305, 0.3309, 0.705], ["Ca", 0.5594, 0.985, 0.6299], ["O", 0.1757, 0.4417, 0.9087], ["Si", 0.8177, 0.9984, 0.6702], ["O", 0.5008, 0.5242, 0.9636], ["O", 0.1339, 0.4672, 0.8295], ["Ca", 0.5268, 0.2326, 0.7459], ["O", 0.6488, 0.9677, 0.8757], ["Si", 0.3409, 0.8332, 0.957], ["Ca", 0.6491, 0.1494, 0.5741], ["O", 0.9103, 0.2544, 0.7846], ["Ca", 0.1733, 0.5218, 0.8717], ["Ca", 0.3051, 0.6197, 0.6563], ["Ca", 0.1248, 0.9621, 0.9506], ["Ca", 0.3337, 0.998, 0.5704], ["Ca", 0.9624, 0.6162, 0.7592], ["O", 0.3793, 0.5235, 0.5784], ["Si", 0.8354, 0.0096, 0.9568], ["Ca", 0.1298, 0.6444, 0.709], ["O", 0.5164, 0.656, 0.6437], ["O", 0.0134, 0.4883, 0.9653], ["Ca", 0.3709, 0.7997, 0.7619], ["O", 0.5669, 0.0647, 0.7582], ["O", 0.3356, 0.1804, 0.5502], ["O", 0.7554, 0.5111, 0.6649], ["O", 0.4786, 0.9756, 0.9672], ["Si", 0.2381, 0.4924, 0.5637], ["Ca", 0.6885, 0.6801, 0.9427], ["Ca", 0.6056, 0.488, 0.5647], ["Ca", 0.8261, 0.1482, 0.8943], ["O", 0.1842, 0.3482, 0.5474], ["O", 0.6491, 0.8259, 0.7505], ["O", 0.7277, 0.4342, 0.7533], ["Ca", 0.1117, 0.765, 0.6302]]}, "structure_after_r2scan": {"lattice_angstrom": [[9.567, 5.524, 0.0], [-9.567, 5.524, 0.0], [0.0, 0.0, 54.555]], "sites_fractional": [["Ga", 0.0019, 0.5005, 0.506], ["Ga", 0.1655, 0.8338, 0.5161], ["Ga", 0.9982, 0.999, 0.5165], ["Ga", 0.1664, 0.3304, 0.5148], ["Ga", 0.3285, 0.6634, 0.5125], ["Ga", 0.3303, 0.1658, 0.517], ["Ga", 0.4989, 0.4984, 0.5063], ["Ga", 0.6659, 0.8285, 0.5159], ["Ga", 0.4978, 0.9962, 0.5155], ["Ga", 0.6625, 0.327, 0.516], ["Ga", 0.8357, 0.6623, 0.5169], ["Ga", 0.8296, 0.1659, 0.5169], ["N", 0.1665, 0.6696, 0.5011], ["N", 0.3325, 0.0009, 0.5033], ["N", 0.1645, 0.1651, 0.5033], ["N", 0.3303, 0.4966, 0.5015], ["N", 0.4986, 0.8283, 0.5028], ["N", 0.4981, 0.33, 0.5026], ["N", 0.67, 0.6641, 0.5026], ["N", 0.831, 0.9993, 0.5039], ["N", 0.6645, 0.164, 0.503], ["N", 0.8308, 0.4953, 0.5025], ["N", 0.9963, 0.8313, 0.5035], ["N", 0.0005, 0.331, 0.5027], ["Ga", 0.1686, 0.6703, 0.4655], ["Ga", 0.3335, 0.0003, 0.4678], ["Ga", 0.1663, 0.1652, 0.4676], ["Ga", 0.3308, 0.4993, 0.4656], ["Ga", 0.5012, 0.8343, 0.4672], ["Ga", 0.4993, 0.3293, 0.4664], ["Ga", 0.6702, 0.6697, 0.4664], ["Ga", 0.8337, 0.0003, 0.4679], ["Ga", 0.6664, 0.1657, 0.4675], ["Ga", 0.8301, 0.4997, 0.4664], ["Ga", 0.9999, 0.8338, 0.4678], ["Ga", 0.9993, 0.3296, 0.4663], ["N", 0.0, 0.5, 0.455], ["N", 0.1667, 0.8333, 0.455], ["N", 0.0, 0.0, 0.455], ["N", 0.1667, 0.3333, 0.455], ["N", 0.3333, 0.6667, 0.455], ["N", 0.3333, 0.1667, 0.455], ["N", 0.5, 0.5, 0.455], ["N", 0.6667, 0.8333, 0.455], ["N", 0.5, 0.0, 0.455], ["N", 0.6667, 0.3333, 0.455], ["N", 0.8333, 0.6667, 0.455], ["N", 0.8333, 0.1667, 0.455], ["Ga", 0.0, 0.5, 0.4191], ["Ga", 0.1667, 0.8333, 0.4191], ["Ga", 0.0, 0.0, 0.4191], ["Ga", 0.1667, 0.3333, 0.4191], ["Ga", 0.3333, 0.6667, 0.4191], ["Ga", 0.3333, 0.1667, 0.4191], ["Ga", 0.5, 0.5, 0.4191], ["Ga", 0.6667, 0.8333, 0.4191], ["Ga", 0.5, 0.0, 0.4191], ["Ga", 0.6667, 0.3333, 0.4191], ["Ga", 0.8333, 0.6667, 0.4191], ["Ga", 0.8333, 0.1667, 0.4191], ["N", 0.1667, 0.6667, 0.4074], ["N", 0.3333, 1.0, 0.4074], ["N", 0.1667, 0.1667, 0.4074], ["N", 0.3333, 0.5, 0.4074], ["N", 0.5, 0.8333, 0.4074], ["N", 0.5, 0.3333, 0.4074], ["N", 0.6667, 0.6667, 0.4074], ["N", 0.8333, 1.0, 0.4074], ["N", 0.6667, 0.1667, 0.4074], ["N", 0.8333, 0.5, 0.4074], ["N", 0.0, 0.8333, 0.4074], ["N", 1.0, 0.3333, 0.4074], ["Ga", 0.1667, 0.6667, 0.3715], ["Ga", 0.3333, 1.0, 0.3715], ["Ga", 0.1667, 0.1667, 0.3715], ["Ga", 0.3333, 0.5, 0.3715], ["Ga", 0.5, 0.8333, 0.3715], ["Ga", 0.5, 0.3333, 0.3715], ["Ga", 0.6667, 0.6667, 0.3715], ["Ga", 0.8333, 1.0, 0.3715], ["Ga", 0.6667, 0.1667, 0.3715], ["Ga", 0.8333, 0.5, 0.3715], ["Ga", 0.0, 0.8333, 0.3715], ["Ga", 1.0, 0.3333, 0.3715], ["N", 0.0, 0.5, 0.3597], ["N", 0.1667, 0.8333, 0.3597], ["N", 0.0, 0.0, 0.3597], ["N", 0.1667, 0.3333, 0.3597], ["N", 0.3333, 0.6667, 0.3597], ["N", 0.3333, 0.1667, 0.3597], ["N", 0.5, 0.5, 0.3597], ["N", 0.6667, 0.8333, 0.3597], ["N", 0.5, 0.0, 0.3597], ["N", 0.6667, 0.3333, 0.3597], ["N", 0.8333, 0.6667, 0.3597], ["N", 0.8333, 0.1667, 0.3597], ["Ga", 0.0, 0.5, 0.3239], ["Ga", 0.1667, 0.8333, 0.3239], ["Ga", 0.0, 0.0, 0.3239], ["Ga", 0.1667, 0.3333, 0.3239], ["Ga", 0.3333, 0.6667, 0.3239], ["Ga", 0.3333, 0.1667, 0.3239], ["Ga", 0.5, 0.5, 0.3239], ["Ga", 0.6667, 0.8333, 0.3239], ["Ga", 0.5, 0.0, 0.3239], ["Ga", 0.6667, 0.3333, 0.3239], ["Ga", 0.8333, 0.6667, 0.3239], ["Ga", 0.8333, 0.1667, 0.3239], ["N", 0.1667, 0.6667, 0.3121], ["N", 0.3333, 1.0, 0.3121], ["N", 0.1667, 0.1667, 0.3121], ["N", 0.3333, 0.5, 0.3121], ["N", 0.5, 0.8333, 0.3121], ["N", 0.5, 0.3333, 0.3121], ["N", 0.6667, 0.6667, 0.3121], ["N", 0.8333, 1.0, 0.3121], ["N", 0.6667, 0.1667, 0.3121], ["N", 0.8333, 0.5, 0.3121], ["N", 0.0, 0.8333, 0.3121], ["N", 1.0, 0.3333, 0.3121], ["H", 0.3333, 1.0, 0.2934], ["H", 0.1667, 0.1667, 0.2934], ["H", 0.3333, 0.5, 0.2934], ["H", 0.5, 0.8333, 0.2934], ["H", 0.6667, 0.6667, 0.2934], ["H", 0.6667, 0.1667, 0.2934], ["H", 0.8333, 0.5, 0.2934], ["H", 0.0, 0.8333, 0.2934], ["H", 1.0, 0.3333, 0.2934], ["Ga", 0.0032, 0.4993, 0.9982], ["Ga", 0.1689, 0.8337, 0.0018], ["Ga", 0.001, 0.0038, 0.0019], ["Ga", 0.1684, 0.3344, 0.9976], ["Ga", 0.3338, 0.6709, 0.0005], ["Ga", 0.3329, 0.167, 0.9984], ["Ga", 0.5001, 0.5066, 0.998], ["Ga", 0.6701, 0.8376, 0.0], ["Ga", 0.4987, 0.0005, 0.0022], ["Ga", 0.6665, 0.3358, 0.9995], ["Ga", 0.838, 0.6702, 0.9982], ["Ga", 0.8369, 0.1699, 0.0023], ["N", 0.1664, 0.6664, 0.0121], ["N", 0.334, 0.0033, 0.0127], ["N", 0.1689, 0.1697, 0.0115], ["N", 0.334, 0.5039, 0.0109], ["N", 0.5034, 0.8346, 0.0121], ["N", 0.4989, 0.3375, 0.0105], ["N", 0.6695, 0.6701, 0.0107], ["N", 0.8337, 0.0012, 0.0129], ["N", 0.6674, 0.1684, 0.0117], ["N", 0.8356, 0.5019, 0.0109], ["N", 0.0027, 0.8364, 0.0116], ["N", 0.0037, 0.3347, 0.0118], ["Ga", 0.1661, 0.6657, 0.0476], ["Ga", 0.3331, 0.0012, 0.048], ["Ga", 0.1678, 0.1682, 0.0472], ["Ga", 0.3333, 0.5, 0.0468], ["Ga", 0.5006, 0.8329, 0.0478], ["Ga", 0.4995, 0.3341, 0.0467], ["Ga", 0.6669, 0.6665, 0.0468], ["Ga", 0.833, 0.9998, 0.0483], ["Ga", 0.6669, 0.1676, 0.0477], ["Ga", 0.8342, 0.5005, 0.0467], ["Ga", 0.9997, 0.8331, 0.0475], ["Ga", 0.0019, 0.3346, 0.0473], ["N", 0.0, 0.5, 0.0593], ["N", 0.1667, 0.8333, 0.0593], ["N", 0.0, 0.0, 0.0593], ["N", 0.1667, 0.3333, 0.0593], ["N", 0.3333, 0.6667, 0.0593], ["N", 0.3333, 0.1667, 0.0593], ["N", 0.5, 0.5, 0.0593], ["N", 0.6667, 0.8333, 0.0593], ["N", 0.5, 0.0, 0.0593], ["N", 0.6667, 0.3333, 0.0593], ["N", 0.8333, 0.6667, 0.0593], ["N", 0.8333, 0.1667, 0.0593], ["Ga", 0.0, 0.5, 0.0952], ["Ga", 0.1667, 0.8333, 0.0952], ["Ga", 0.0, 0.0, 0.0952], ["Ga", 0.1667, 0.3333, 0.0952], ["Ga", 0.3333, 0.6667, 0.0952], ["Ga", 0.3333, 0.1667, 0.0952], ["Ga", 0.5, 0.5, 0.0952], ["Ga", 0.6667, 0.8333, 0.0952], ["Ga", 0.5, 0.0, 0.0952], ["Ga", 0.6667, 0.3333, 0.0952], ["Ga", 0.8333, 0.6667, 0.0952], ["Ga", 0.8333, 0.1667, 0.0952], ["N", 0.1667, 0.6667, 0.1069], ["N", 0.3333, 1.0, 0.1069], ["N", 0.1667, 0.1667, 0.1069], ["N", 0.3333, 0.5, 0.1069], ["N", 0.5, 0.8333, 0.1069], ["N", 0.5, 0.3333, 0.1069], ["N", 0.6667, 0.6667, 0.1069], ["N", 0.8333, 1.0, 0.1069], ["N", 0.6667, 0.1667, 0.1069], ["N", 0.8333, 0.5, 0.1069], ["N", 0.0, 0.8333, 0.1069], ["N", 1.0, 0.3333, 0.1069], ["Ga", 0.1667, 0.6667, 0.1428], ["Ga", 0.3333, 1.0, 0.1428], ["Ga", 0.1667, 0.1667, 0.1428], ["Ga", 0.3333, 0.5, 0.1428], ["Ga", 0.5, 0.8333, 0.1428], ["Ga", 0.5, 0.3333, 0.1428], ["Ga", 0.6667, 0.6667, 0.1428], ["Ga", 0.8333, 1.0, 0.1428], ["Ga", 0.6667, 0.1667, 0.1428], ["Ga", 0.8333, 0.5, 0.1428], ["Ga", 0.0, 0.8333, 0.1428], ["Ga", 1.0, 0.3333, 0.1428], ["N", 0.0, 0.5, 0.1546], ["N", 0.1667, 0.8333, 0.1546], ["N", 0.0, 0.0, 0.1546], ["N", 0.1667, 0.3333, 0.1546], ["N", 0.3333, 0.6667, 0.1546], ["N", 0.3333, 0.1667, 0.1546], ["N", 0.5, 0.5, 0.1546], ["N", 0.6667, 0.8333, 0.1546], ["N", 0.5, 0.0, 0.1546], ["N", 0.6667, 0.3333, 0.1546], ["N", 0.8333, 0.6667, 0.1546], ["N", 0.8333, 0.1667, 0.1546], ["Ga", 0.0, 0.5, 0.1904], ["Ga", 0.1667, 0.8333, 0.1904], ["Ga", 0.0, 0.0, 0.1904], ["Ga", 0.1667, 0.3333, 0.1904], ["Ga", 0.3333, 0.6667, 0.1904], ["Ga", 0.3333, 0.1667, 0.1904], ["Ga", 0.5, 0.5, 0.1904], ["Ga", 0.6667, 0.8333, 0.1904], ["Ga", 0.5, 0.0, 0.1904], ["Ga", 0.6667, 0.3333, 0.1904], ["Ga", 0.8333, 0.6667, 0.1904], ["Ga", 0.8333, 0.1667, 0.1904], ["N", 0.1667, 0.6667, 0.2022], ["N", 0.3333, 1.0, 0.2022], ["N", 0.1667, 0.1667, 0.2022], ["N", 0.3333, 0.5, 0.2022], ["N", 0.5, 0.8333, 0.2022], ["N", 0.5, 0.3333, 0.2022], ["N", 0.6667, 0.6667, 0.2022], ["N", 0.8333, 1.0, 0.2022], ["N", 0.6667, 0.1667, 0.2022], ["N", 0.8333, 0.5, 0.2022], ["N", 0.0, 0.8333, 0.2022], ["N", 1.0, 0.3333, 0.2022], ["H", 0.3333, 1.0, 0.2209], ["H", 0.1667, 0.1667, 0.2209], ["H", 0.3333, 0.5, 0.2209], ["H", 0.5, 0.8333, 0.2209], ["H", 0.6667, 0.6667, 0.2209], ["H", 0.6667, 0.1667, 0.2209], ["H", 0.8333, 0.5, 0.2209], ["H", 0.0, 0.8333, 0.2209], ["H", 1.0, 0.3333, 0.2209], ["Ca", 0.8088, 0.8328, 0.7283], ["O", 0.5935, 0.3026, 0.7078], ["Ca", 0.1393, 0.4854, 0.7747], ["O", 0.3481, 0.7678, 0.8589], ["Si", 0.9462, 0.5929, 0.6668], ["O", 0.1696, 0.955, 0.5978], ["Ca", 0.6363, 0.3477, 0.6205], ["Ca", 0.5791, 0.8645, 0.8431], ["O", 0.6598, 0.8007, 0.5488], ["O", 0.8353, 0.1452, 0.9679], ["O", 0.1773, 0.341, 0.9646], ["O", 0.6595, 0.9996, 0.6758], ["Si", 0.9519, 0.9873, 0.6244], ["O", 0.3223, 0.1533, 0.9649], ["O", 0.4903, 0.803, 0.8027], ["Ca", 0.4251, 0.9364, 0.8898], ["Ca", 0.4771, 0.7901, 0.5671], ["O", 0.2699, 0.0617, 0.6849], ["Ca", 0.6555, 0.752, 0.6132], ["O", 0.9648, 0.7546, 0.7258], ["O", 0.7037, 0.8699, 0.9652], ["Ca", 0.9994, 0.3915, 0.6167], ["O", 0.3353, 0.8693, 0.6419], ["O", 0.5098, 0.1676, 0.8839], ["O", 0.8497, 0.6806, 0.965], ["O", 0.2341, 0.5432, 0.6949], ["O", 0.6258, 0.927, 0.5957], ["Ca", 0.1648, 0.1716, 0.5741], ["Ca", 0.1449, 0.2433, 0.6501], ["Ca", 0.8411, 0.4972, 0.9458], ["O", 0.6148, 0.5281, 0.6039], ["Ca", 0.6529, 0.1427, 0.9468], ["O", 0.8337, 0.3184, 0.8638], ["O", 0.8298, 0.6294, 0.5498], ["Ca", 0.8268, 0.3123, 0.7523], ["Ca", 0.6769, 0.7189, 0.672], ["O", 0.4963, 0.9796, 0.5484], ["O", 0.9999, 0.0058, 0.5501], ["Ca", 0.4443, 0.2702, 0.6775], ["O", 0.6271, 0.6498, 0.7107], ["O", 0.8038, 0.2954, 0.9205], ["O", 0.0996, 0.731, 0.674], ["Ca", 0.3099, 0.5269, 0.9435], ["Ca", 0.7587, 0.5339, 0.7127], ["O", 0.879, 0.8737, 0.6026], ["O", 0.8375, 0.1894, 0.5498], ["O", 0.0312, 0.5005, 0.7402], ["O", 0.3606, 0.6006, 0.759], ["O", 0.3624, 0.2924, 0.6409], ["O", 0.1027, 0.4847, 0.5796], ["O", 0.8543, 0.9377, 0.6904], ["O", 0.1604, 0.8238, 0.5487], ["O", 0.9109, 0.4705, 0.687], ["Ca", 0.5528, 0.6878, 0.7783], ["O", 0.5541, 0.1796, 0.6554], ["O", 0.1684, 0.7061, 0.7824], ["O", 0.3388, 0.7067, 0.9663], ["O", 0.195, 0.8404, 0.9677], ["Ca", 0.6286, 0.1563, 0.8519], ["O", 0.0573, 0.9717, 0.6434], ["O", 0.8135, 0.9564, 0.6432], ["Ca", 0.8907, 0.4424, 0.5633], ["Ca", 0.629, 0.9975, 0.7267], ["Ca", 0.6994, 0.366, 0.8932], ["Ca", 0.0076, 0.3263, 0.9401], ["Ca", 0.3254, 0.0834, 0.63], ["O", 0.7998, 0.3392, 0.5976], ["O", 0.9811, 0.0069, 0.9674], ["Ca", 0.8153, 0.9963, 0.5705], ["Ca", 0.933, 0.3016, 0.8266], ["Ca", 0.4904, 0.3411, 0.946], ["O", 0.4919, 0.1281, 0.6024], ["O", 0.8153, 0.1976, 0.7187], ["O", 0.3389, 0.8694, 0.9275], ["O", 0.3895, 0.8367, 0.7194], ["O", 0.9641, 0.5569, 0.6386], ["O", 0.8611, 0.04, 0.9273], ["O", 0.195, 0.4449, 0.6358], ["O", 0.0222, 0.1444, 0.6127], ["O", 0.662, 0.3372, 0.549], ["O", 0.9351, 0.194, 0.6699], ["Ca", 0.7119, 0.0461, 0.7865], ["O", 0.2879, 0.6286, 0.545], ["Ca", 0.2649, 0.7036, 0.8203], ["Ca", 0.7272, 0.2423, 0.6837], ["O", 0.6565, 0.321, 0.9659], ["Ca", 0.9909, 0.8215, 0.5706], ["Ca", 0.4173, 0.6364, 0.7194], ["O", 0.6679, 0.4994, 0.9209], ["Ca", 0.3951, 0.9593, 0.6807], ["O", 0.7255, 0.0745, 0.8259], ["Ca", 0.0479, 0.9, 0.6853], ["Ca", 0.3993, 0.478, 0.6203], ["Ca", 0.0231, 0.3603, 0.7041], ["Ca", 0.5605, 0.0031, 0.6295], ["O", 0.1738, 0.4509, 0.9098], ["Si", 0.8182, 0.0294, 0.6712], ["O", 0.4999, 0.5261, 0.964], ["O", 0.1469, 0.4849, 0.8316], ["Ca", 0.5395, 0.2629, 0.746], ["O", 0.6374, 0.9911, 0.8768], ["Si", 0.3363, 0.846, 0.9564], ["Ca", 0.6486, 0.1583, 0.5737], ["O", 0.9233, 0.2821, 0.7853], ["Ca", 0.1878, 0.5394, 0.8726], ["Ca", 0.2933, 0.6384, 0.6565], ["Ca", 0.147, 0.9855, 0.9479], ["Ca", 0.3326, 0.0054, 0.5699], ["Ca", 0.9666, 0.6418, 0.7603], ["O", 0.3726, 0.5318, 0.5798], ["Si", 0.846, 0.0123, 0.9563], ["Ca", 0.1473, 0.6768, 0.7126], ["O", 0.5086, 0.6712, 0.645], ["O", 0.0061, 0.4843, 0.9654], ["Ca", 0.3799, 0.8288, 0.7645], ["O", 0.5784, 0.0949, 0.7596], ["O", 0.3323, 0.1841, 0.5499], ["O", 0.8279, 0.6394, 0.6704], ["O", 0.4762, 0.9787, 0.9684], ["Si", 0.2329, 0.4971, 0.5642], ["Ca", 0.6889, 0.6812, 0.9431], ["Ca", 0.6031, 0.4996, 0.565], ["Ca", 0.8306, 0.1572, 0.8928], ["O", 0.1815, 0.3512, 0.5486], ["O", 0.6817, 0.8751, 0.7557], ["O", 0.7362, 0.4635, 0.7545], ["Ca", 0.1137, 0.7942, 0.6291]]}, "definitions": "The barrier for holes is the channel's valence edge less the insulator's, and that for electrons is the insulator's conduction edge less the channel's. By our own rule, the glass's valence edge passes over one filled level for every 20 anions, which in oxides usually puts it 0.2 to 0.7 eV under the highest, and with nitrogen can put it further. Its conduction edge passes over up to as many empty levels that are spread over fewer than ten atoms.", "run_times": ["r²SCAN and HSE06 on the channel's crystal (4 atoms): 11 s on 16 vCPUs (Intel Xeon).", "melt, quench and vibrations of the glass with PET-MAD, 6 runs (111 atoms): 1,901 to 1,991 s each on 4 vCPUs (AMD EPYC).", "r²SCAN relaxation of the glass in the DFT code, 6 runs (111 atoms): 88 to 778 s each on 16 vCPUs (AMD EPYC, Intel Xeon).", "levels of the glass in the DFT code, once with HSE06 and twice with dielectric-dependent PBE0, 6 runs (111 atoms): 280 to 540 s each on 16 vCPUs (AMD EPYC, Intel Xeon).", "melt and quench of the insulator on the channel with PET-MAD, 10 runs (295 atoms): 713 to 2,824 s each on 16 vCPUs (AMD EPYC, Intel Xeon).", "r²SCAN relaxation of the stack in the DFT code, 10 runs (385 atoms): 631 to 1,367 s each on 16 vCPUs (AMD EPYC, Intel Xeon)."]}